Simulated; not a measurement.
{"formula": "K4AtBr3", "space_group": "Cmmm", "property": "electric field gradients and quadrupole couplings", "method": {"name": "r²SCAN+rVV10", "program": "dft", "known_error": "In our tests on 74 crystals, 83 quadrupole couplings of various elements lay typically 10% from the measured ones, and within 25% four times in five, though small ones can be far off."}, "notes": ["The gradients are for atoms at rest. Vzz is the tensor's principal value of largest size. A coupling is the size of eQVzz/h, for the isotope's tabulated quadrupole moment Q (Stone, IAEA, INDC(NDS)-0833, 2021). A site's number counts its element's sites in the structure's order.", "Spin–orbit coupling is left out, which can move the gradients at and beside At. In our tests it moved some heavy elements' by next to nothing, and Bi's in Bi₂Se₃ by over half.", "We haven't compared a gradient at At with measurement, so the known error doesn't cover it.", "The remaining notes are on the crystal's structure and ground state.", "Nearly all the compounds of At from which the hull is built are copies of like elements' compounds, so a missing competing phase is likelier than usual.", "Spin–orbit coupling, left out unless a result names it, is strong in At. In our r²SCAN tests it raised four astatides' formation energies by 0.2 eV per At atom, lowered KAtF₄'s by as much, and narrowed the astatides' gaps by up to 0.9 eV.", "The gap in r²SCAN+rVV10 is typically 20 to 30% too narrow, by our tests.", "With spin–orbit coupling a gap in r²SCAN+rVV10 is usually too narrow, so it needn't be nearer the real one than the gap without."], "caution": "Some of these results are doubtful; see the notes after them.", "values": {"sites": {"K1": {"Vzz_1e21_V_per_m2": 0.3, "asymmetry": 0.42, "isotope": "39K", "quadrupole_coupling_size_MHz": 0.442, "highest_NQR_line_MHz": 0.227}, "K2": {"Vzz_1e21_V_per_m2": -0.29, "asymmetry": 0.13, "isotope": "39K", "quadrupole_coupling_size_MHz": 0.428, "highest_NQR_line_MHz": 0.215}, "At": {"Vzz_1e21_V_per_m2": -4.81, "asymmetry": 0.97}, "Br1": {"Vzz_1e21_V_per_m2": -1.26, "asymmetry": 0.89, "Vzz_axis": "along a", "isotope": "79Br", "quadrupole_coupling_size_MHz": 9.38, "highest_NQR_line_MHz": 5.27}, "Br2": {"Vzz_1e21_V_per_m2": 1.86, "asymmetry": 0.94, "Vzz_axis": "at 43° to its shortest bond (to K)", "isotope": "79Br", "quadrupole_coupling_size_MHz": 13.9, "highest_NQR_line_MHz": 7.91}}}, "structure": {"cell": {"a": 9.496, "b": 13.424, "c": 4.743}, "sites": [["K", "4g", 0.2333, 0, 0], ["K", "4j", 0, 0.242, 0.5], ["At", "2c", 0.5, 0, 0.5], ["Br", "2d", 0, 0, 0.5], ["Br", "4e", 0.25, 0.25, 0]], "relaxed_in": "r²SCAN+rVV10", "starting_structure": "a guess, made by putting other elements into another crystal's structure, with its cell estimated from like compounds, by learned potentials and a fit to DFT's volumes"}, "ground_state": {"method": "r²SCAN+rVV10", "program": "dft", "energy_above_hull_meV_per_atom": 16, "magnetic_order": "none"}, "notes_on_the_results": {"notes": ["By Löwdin's projections, Br1's p orbital along the axis of Vzz holds 1.93 electrons, and the two across it 1.93 each on average; Br2's p orbital along the axis of Vzz holds 1.92 electrons, and the two across it 1.93 each on average. These counts move charge from anions to cations, so they compare only between sites with like neighbours, and to about 0.03 electron. In our tests an imbalance of under 0.2 electron followed the gradient poorly.", "Where the asymmetry is near 1, Vzz's sign and axis say little."]}, "run_times": {"this_property": ["r²SCAN+rVV10 single point with electric field gradients (8 atoms, 120 k-points): 26 s on 4 vCPUs (Intel Xeon).", "r²SCAN+rVV10 single point (8 atoms, 120 k-points): 37 s on 4 vCPUs (Intel Xeon).", "Together these used 4.2 vCPU-minutes."]}}